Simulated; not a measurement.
{"series": "Wet etching of AlCl₂(H₂O)–NH₂, with 3 further water molecules", "what_changes": "the etchant", "about": "These values are gathered from the members' own records, and the series may have further members that aren't given here. A pair of members is compared in the methods that have both. The methods disagree on it if two put it in opposite orders, each by more than any stated margin, and it's otherwise too close to tell if one is within that margin. Signs are counted likewise. A percentage is null where the mean size is within the margin. Agreement between methods doesn't show that they're right.", "quantities": [{"quantity": "the free-energy barrier at 25 °C, in kJ/mol, as the largest rise from the separate reactants, their complex or an intermediate", "methods_and_checks": ["Each cluster is a free molecule, whose name gives the bond that breaks after a dash, or as atoms 1 and 2 of its SMILES, and one step's rate isn't a film's etch rate. The functionals' values are def2-TZVPD single points by PySCF 2.15.1, in SMD water unless another continuum is named, on B3LYP-D4's structures, which a learned potential proposed, and with B3LYP-D4's vibrations. Any CCSD(T) is Psi4 1.11's DLPNO, with MP2's correction to the basis limit and ωB97M-V's solvation. The separate reactants are the cluster alone, and the etchant with its waters, each at 1 mol/L but for water, which is pure. Every method's barrier is along the path whose top is the lowest found by ωB97M-V, though it may start from a minimum beside that path, and every method's highest free energy is on that same path, which needn't be the lowest by the other methods. These calculations missed their check against measurements. ωB97M-V's barriers are 13 kJ/mol (17%) off on average for molecules in water, and order 49 of 53 clearly different pairs rightly, but its differences are about as far off as the measured ones are large. Against films' etch rates it's 27 kJ/mol (30%) off for Si, Ge and their compounds, and 44 (54%) too low for metals' oxides. It orders only 24 of 35 clear pairs of films rightly, and wrongly makes nitride faster than silica in dilute HF, and Ge slower than Si in H₂O₂.", "A metal starts with at most four neighbours here, fewer than it has in many solids, and so may react far more easily than its film. Its levels include its uptake of water, which is taken to be fast, so they aren't like for like with a nonmetal's. It can take up only the case's own few waters, which it shares with any second metal, so it may still have too few.", {"for": ["OH⁻", "H₃O⁺ (hydrolysis)"], "about": "Water's own path also runs in such a bath, so a barrier above water's doesn't mean that this etchant slows the step."}, {"for": ["HCl", "HBr"], "about": "The etchant's parts start together, and the cost of bringing them together from a dilute bath is left out."}, {"for": ["H₂O₂, as an oxidant"], "about": "In our oxidations by peroxides, ωB97M-V is on average 14 kJ/mol (about 12% of the barrier) above CCSD(T) at 100 highest saddles whose O–O is over 1.7 Å, by up to 49, but on average level with it at 292 shorter ones. So a barrier with a long O–O is probably too high, and its choice between two mechanisms with unlike O–O lengths is unreliable."}, {"for": ["H₂O₂, as an oxidant"], "about": "The products' complex is the lowest oxidised form that was found, which may lie further steps beyond the last saddle."}], "members": [{"member": "water", "note": "Hydrolysis. The cluster's form has NH₃(Al) and OH(Al) in place of the named form's NH₂(Al) and OH₂(Al), since none was found that is clearly lower by ωB97M-V.", "ωB97M-V": 38.1, "PBE0-D3(BJ)": 32.2, "r²SCAN-D4": 35.4, "LC-ωPBE-D3(BJ)": 35.5, "CCSD(T)": 36.6, "ωB97M-V in C-PCM": 45.4}, {"member": "OH⁻", "note": "Hydrolysis. The cluster's form has NH₃(Al) and OH(Al) in place of the named form's NH₂(Al) and OH₂(Al), since none was found that is clearly lower by ωB97M-V.", "ωB97M-V": 29.8, "PBE0-D3(BJ)": 29.5, "r²SCAN-D4": 30.6, "LC-ωPBE-D3(BJ)": 32.5, "CCSD(T)": 27.3, "ωB97M-V in C-PCM": 29.2}, {"member": "H₃O⁺ (hydrolysis)", "note": "Hydrolysis. The cluster's form has NH₃(Al) and OH(Al) in place of the named form's NH₂(Al) and OH₂(Al), since none was found that is clearly lower by ωB97M-V.", "ωB97M-V": 59.7, "PBE0-D3(BJ)": 57.5, "r²SCAN-D4": 57.6, "LC-ωPBE-D3(BJ)": 60.0, "CCSD(T)": 60.3, "ωB97M-V in C-PCM": 61.9}, {"member": "HF", "note": "Binding first. The cluster's form has NH₃(Al) and OH(Al) in place of the named form's NH₂(Al) and OH₂(Al), since none was found that is clearly lower by ωB97M-V.", "ωB97M-V": 57.4, "PBE0-D3(BJ)": 54.7, "r²SCAN-D4": 57.6, "LC-ωPBE-D3(BJ)": 57.6, "CCSD(T)": 57.6, "ωB97M-V in C-PCM": 61.4}, {"member": "H₃PO₄", "note": "Binding first. The cluster's form has NH₃(Al) and OH(Al) in place of the named form's NH₂(Al) and OH₂(Al), since none was found that is clearly lower by ωB97M-V.", "ωB97M-V": 64.5, "PBE0-D3(BJ)": 63.0, "r²SCAN-D4": 63.5, "LC-ωPBE-D3(BJ)": 66.1, "ωB97M-V in C-PCM": 65.3}, {"member": "HCl", "note": "Binding first. Its zero leaves out the coming together of Cl⁻ and H₃O⁺ from a dilute bath, whose free energy is +22 kJ/mol by ωB97M-V at 1 mol/L, from three waters round each. The cluster's form has NH₃(Al) and OH(Al) in place of the named form's NH₂(Al) and OH₂(Al), since none was found that is clearly lower by ωB97M-V.", "ωB97M-V": 83.8, "PBE0-D3(BJ)": 84.4, "r²SCAN-D4": 89.0, "LC-ωPBE-D3(BJ)": 85.1, "CCSD(T)": 83.6, "ωB97M-V in C-PCM": 83.9}, {"member": "HBr", "note": "Binding first. Its zero leaves out the coming together of Br⁻ and H₃O⁺ from a dilute bath, whose free energy is +25 kJ/mol by ωB97M-V at 1 mol/L, from three waters round each. The cluster's form has NH₃(Al) and OH(Al) in place of the named form's NH₂(Al) and OH₂(Al), since none was found that is clearly lower by ωB97M-V.", "ωB97M-V": 93.0, "PBE0-D3(BJ)": 92.3, "r²SCAN-D4": 97.5, "LC-ωPBE-D3(BJ)": 93.6, "ωB97M-V in C-PCM": 93.7}, {"member": "H₂O₂, as an oxidant", "note": "Oxidation in several steps. The cluster's form has NH₃(Al) and OH(Al) in place of the named form's NH₂(Al) and OH₂(Al), since none was found that is clearly lower by ωB97M-V. Its record lists a doubt.", "ωB97M-V": 164.7, "PBE0-D3(BJ)": 148.2, "r²SCAN-D4": 116.7, "LC-ωPBE-D3(BJ)": 187.4, "CCSD(T)": 164.5, "ωB97M-V in C-PCM": 170.3}], "agreement": {"margin": 4.0, "all methods": {"on_each_member's_sign": {"agree": 8, "disagree": 0}, "on_each_pair's_order": {"agree": 24, "disagree": 0, "too_close_to_tell": 4}}, "PBE0-D3(BJ) against ωB97M-V": {"on_each_member's_sign": {"agree": 8, "disagree": 0}, "on_each_pair's_order": {"agree": 26, "disagree": 0, "too_close_to_tell": 2}, "mean_difference": -3.65, "mean_absolute_difference_as_percent_of_the_mean_size": 5.1, "mean_absolute_difference_in_changes_between_members_as_percent_of_their_mean_size": 11.9}, "r²SCAN-D4 against ωB97M-V": {"on_each_member's_sign": {"agree": 8, "disagree": 0}, "on_each_pair's_order": {"agree": 27, "disagree": 0, "too_close_to_tell": 1}, "mean_difference": -5.39, "mean_absolute_difference_as_percent_of_the_mean_size": 10.9, "mean_absolute_difference_in_changes_between_members_as_percent_of_their_mean_size": 32.1}, "LC-ωPBE-D3(BJ) against ωB97M-V": {"on_each_member's_sign": {"agree": 8, "disagree": 0}, "on_each_pair's_order": {"agree": 26, "disagree": 0, "too_close_to_tell": 2}, "mean_difference": 3.35, "mean_absolute_difference_as_percent_of_the_mean_size": 5.4, "mean_absolute_difference_in_changes_between_members_as_percent_of_their_mean_size": 14.9}, "ωB97M-V in C-PCM against ωB97M-V": {"on_each_member's_sign": {"agree": 8, "disagree": 0}, "on_each_pair's_order": {"agree": 25, "disagree": 0, "too_close_to_tell": 3}, "mean_difference": 2.51, "mean_absolute_difference_as_percent_of_the_mean_size": 3.6, "mean_absolute_difference_in_changes_between_members_as_percent_of_their_mean_size": 7.2}, "CCSD(T) against ωB97M-V": {"on_each_member's_sign": {"agree": 6, "disagree": 0}, "on_each_pair's_order": {"agree": 14, "disagree": 0, "too_close_to_tell": 1}, "mean_difference": -0.6, "mean_absolute_difference_as_percent_of_the_mean_size": 1.2, "mean_absolute_difference_in_changes_between_members_as_percent_of_their_mean_size": 2.5}}}, {"quantity": "the path's highest free energy above the separate reactants at 25 °C, in kJ/mol", "methods_and_checks": ["Each cluster is a free molecule, whose name gives the bond that breaks after a dash, or as atoms 1 and 2 of its SMILES, and one step's rate isn't a film's etch rate. The functionals' values are def2-TZVPD single points by PySCF 2.15.1, in SMD water unless another continuum is named, on B3LYP-D4's structures, which a learned potential proposed, and with B3LYP-D4's vibrations. Any CCSD(T) is Psi4 1.11's DLPNO, with MP2's correction to the basis limit and ωB97M-V's solvation. The separate reactants are the cluster alone, and the etchant with its waters, each at 1 mol/L but for water, which is pure. Every method's barrier is along the path whose top is the lowest found by ωB97M-V, though it may start from a minimum beside that path, and every method's highest free energy is on that same path, which needn't be the lowest by the other methods. These calculations missed their check against measurements. ωB97M-V's barriers are 13 kJ/mol (17%) off on average for molecules in water, and order 49 of 53 clearly different pairs rightly, but its differences are about as far off as the measured ones are large. Against films' etch rates it's 27 kJ/mol (30%) off for Si, Ge and their compounds, and 44 (54%) too low for metals' oxides. It orders only 24 of 35 clear pairs of films rightly, and wrongly makes nitride faster than silica in dilute HF, and Ge slower than Si in H₂O₂.", "A metal starts with at most four neighbours here, fewer than it has in many solids, and so may react far more easily than its film. Its levels include its uptake of water, which is taken to be fast, so they aren't like for like with a nonmetal's. It can take up only the case's own few waters, which it shares with any second metal, so it may still have too few.", {"for": ["OH⁻", "H₃O⁺ (hydrolysis)"], "about": "Water's own path also runs in such a bath, so a barrier above water's doesn't mean that this etchant slows the step."}, {"for": ["HCl", "HBr"], "about": "The etchant's parts start together, and the cost of bringing them together from a dilute bath is left out."}, {"for": ["H₂O₂, as an oxidant"], "about": "In our oxidations by peroxides, ωB97M-V is on average 14 kJ/mol (about 12% of the barrier) above CCSD(T) at 100 highest saddles whose O–O is over 1.7 Å, by up to 49, but on average level with it at 292 shorter ones. So a barrier with a long O–O is probably too high, and its choice between two mechanisms with unlike O–O lengths is unreliable."}, {"for": ["H₂O₂, as an oxidant"], "about": "The products' complex is the lowest oxidised form that was found, which may lie further steps beyond the last saddle."}], "members": [{"member": "water", "ωB97M-V": 31.8, "PBE0-D3(BJ)": 32.2, "r²SCAN-D4": 28.5, "LC-ωPBE-D3(BJ)": 35.4, "CCSD(T)": 36.6, "ωB97M-V in C-PCM": 26.1}, {"member": "OH⁻", "ωB97M-V": -28.9, "PBE0-D3(BJ)": -20.1, "r²SCAN-D4": -23.5, "LC-ωPBE-D3(BJ)": -16.8, "CCSD(T)": -29.3, "ωB97M-V in C-PCM": -44.7}, {"member": "H₃O⁺ (hydrolysis)", "ωB97M-V": 36.9, "PBE0-D3(BJ)": 46.3, "r²SCAN-D4": 40.5, "LC-ωPBE-D3(BJ)": 44.6, "CCSD(T)": 41.5, "ωB97M-V in C-PCM": 30.4}, {"member": "HF", "ωB97M-V": 36.1, "PBE0-D3(BJ)": 39.5, "r²SCAN-D4": 30.9, "LC-ωPBE-D3(BJ)": 37.4, "CCSD(T)": 45.6, "ωB97M-V in C-PCM": 34.2}, {"member": "H₃PO₄", "ωB97M-V": 15.9, "PBE0-D3(BJ)": 20.5, "r²SCAN-D4": 15.2, "LC-ωPBE-D3(BJ)": 20.0, "ωB97M-V in C-PCM": 16.0}, {"member": "HCl", "ωB97M-V": 35.0, "PBE0-D3(BJ)": 47.7, "r²SCAN-D4": 48.1, "LC-ωPBE-D3(BJ)": 41.0, "CCSD(T)": 36.0, "ωB97M-V in C-PCM": 24.1}, {"member": "HBr", "ωB97M-V": 50.1, "PBE0-D3(BJ)": 61.2, "r²SCAN-D4": 62.5, "LC-ωPBE-D3(BJ)": 54.8, "ωB97M-V in C-PCM": 39.8}, {"member": "H₂O₂, as an oxidant", "ωB97M-V": 159.4, "PBE0-D3(BJ)": 148.2, "r²SCAN-D4": 109.9, "LC-ωPBE-D3(BJ)": 187.4, "CCSD(T)": 164.5, "ωB97M-V in C-PCM": 153.3}], "agreement": {"margin": 4.0, "all methods": {"on_each_member's_sign": {"agree": 8, "disagree": 0}, "on_each_pair's_order": {"agree": 23, "disagree": 3, "too_close_to_tell": 2}}, "PBE0-D3(BJ) against ωB97M-V": {"on_each_member's_sign": {"agree": 8, "disagree": 0}, "on_each_pair's_order": {"agree": 24, "disagree": 0, "too_close_to_tell": 4}, "mean_difference": 4.9, "mean_absolute_difference_as_percent_of_the_mean_size": 15.6, "mean_absolute_difference_in_changes_between_members_as_percent_of_their_mean_size": 16.1}, "r²SCAN-D4 against ωB97M-V": {"on_each_member's_sign": {"agree": 8, "disagree": 0}, "on_each_pair's_order": {"agree": 23, "disagree": 0, "too_close_to_tell": 5}, "mean_difference": -3.03, "mean_absolute_difference_as_percent_of_the_mean_size": 23.6, "mean_absolute_difference_in_changes_between_members_as_percent_of_their_mean_size": 37.0}, "LC-ωPBE-D3(BJ) against ωB97M-V": {"on_each_member's_sign": {"agree": 8, "disagree": 0}, "on_each_pair's_order": {"agree": 23, "disagree": 0, "too_close_to_tell": 5}, "mean_difference": 8.44, "mean_absolute_difference_as_percent_of_the_mean_size": 17.1, "mean_absolute_difference_in_changes_between_members_as_percent_of_their_mean_size": 16.0}, "ωB97M-V in C-PCM against ωB97M-V": {"on_each_member's_sign": {"agree": 8, "disagree": 0}, "on_each_pair's_order": {"agree": 24, "disagree": 0, "too_close_to_tell": 4}, "mean_difference": -7.14, "mean_absolute_difference_as_percent_of_the_mean_size": 14.5, "mean_absolute_difference_in_changes_between_members_as_percent_of_their_mean_size": 11.3}, "CCSD(T) against ωB97M-V": {"on_each_member's_sign": {"agree": 6, "disagree": 0}, "on_each_pair's_order": {"agree": 11, "disagree": 0, "too_close_to_tell": 4}, "mean_difference": 4.1, "mean_absolute_difference_as_percent_of_the_mean_size": 7.7, "mean_absolute_difference_in_changes_between_members_as_percent_of_their_mean_size": 6.5}}}, {"quantity": "the free energy of the whole reaction with the neutral reagent, between separate molecules with no explicit water at 25 °C, in kJ/mol", "methods_and_checks": ["Each cluster is a free molecule, whose name gives the bond that breaks after a dash, or as atoms 1 and 2 of its SMILES, and one step's rate isn't a film's etch rate. The functionals' values are def2-TZVPD single points by PySCF 2.15.1, in SMD water unless another continuum is named, on B3LYP-D4's structures, which a learned potential proposed, and with B3LYP-D4's vibrations. Any CCSD(T) is Psi4 1.11's DLPNO, with MP2's correction to the basis limit and ωB97M-V's solvation. The separate reactants are the cluster alone, and the etchant with its waters, each at 1 mol/L but for water, which is pure.", "Against eight measured equilibria, ωB97M-V's net reactions are 28 kJ/mol (109%) too favourable for the four in which HF replaces a borate's OH, and 6 (47%) off on average for the rest.", {"for": ["HF"], "about": "Against the NBS tables (Wagman et al., J. Phys. Chem. Ref. Data 11, Suppl. 2, 1982), ωB97M-V in SMD hydrates a lone HF 14 kJ/mol (43%) too weakly, and a water 4 kJ/mol (16%) too strongly, which by itself makes the side with HF too high."}], "members": [{"member": "water", "note": "The form of [NH2][Al](<-[OH2])([Cl])[Cl] that is used has NH₃(Al) and OH(Al) in place of the named form's NH₂(Al) and OH₂(Al), since none was found that is clearly lower by ωB97M-V.", "ωB97M-V": 32.7, "PBE0-D3(BJ)": 37.7, "r²SCAN-D4": 34.2, "LC-ωPBE-D3(BJ)": 38.7, "CCSD(T)": 33.0, "ωB97M-V in C-PCM": 36.1}, {"member": "HF", "note": "The form of [NH2][Al](<-[OH2])([Cl])[Cl] that is used has NH₃(Al) and OH(Al) in place of the named form's NH₂(Al) and OH₂(Al), since none was found that is clearly lower by ωB97M-V.", "ωB97M-V": -18.2, "PBE0-D3(BJ)": -12.4, "r²SCAN-D4": -18.9, "LC-ωPBE-D3(BJ)": -12.4, "CCSD(T)": -19.5, "ωB97M-V in C-PCM": -10.8}, {"member": "H₃PO₄", "note": "The form of [NH2][Al](<-[OH2])([Cl])[Cl] that is used has NH₃(Al) and OH(Al) in place of the named form's NH₂(Al) and OH₂(Al), since none was found that is clearly lower by ωB97M-V.", "ωB97M-V": 3.2, "PBE0-D3(BJ)": 3.8, "r²SCAN-D4": 2.3, "LC-ωPBE-D3(BJ)": 4.9, "CCSD(T)": 1.7, "ωB97M-V in C-PCM": 1.8}, {"member": "HCl", "note": "The form of [NH2][Al](<-[OH2])([Cl])[Cl] that is used has NH₃(Al) and OH(Al) in place of the named form's NH₂(Al) and OH₂(Al), since none was found that is clearly lower by ωB97M-V.", "ωB97M-V": 6.9, "PBE0-D3(BJ)": 7.2, "r²SCAN-D4": 8.9, "LC-ωPBE-D3(BJ)": 10.8, "CCSD(T)": 6.0, "ωB97M-V in C-PCM": 15.6}, {"member": "HBr", "note": "The form of [NH2][Al](<-[OH2])([Cl])[Cl] that is used has NH₃(Al) and OH(Al) in place of the named form's NH₂(Al) and OH₂(Al), since none was found that is clearly lower by ωB97M-V.", "ωB97M-V": 7.8, "PBE0-D3(BJ)": 6.6, "r²SCAN-D4": 10.8, "LC-ωPBE-D3(BJ)": 10.4, "CCSD(T)": 6.5, "ωB97M-V in C-PCM": 16.2}, {"member": "H₂O₂, as an oxidant", "note": "The form of [NH2][Al](<-[OH2])([Cl])[Cl] that is used has NH₃(Al) and OH(Al) in place of the named form's NH₂(Al) and OH₂(Al), since none was found that is clearly lower by ωB97M-V. The form of N[O][Al](<-[OH2])([Cl])[Cl] that is used has NH₃(O) and OH(Al) in place of the named form's NH₂(O) and OH₂(Al), since none was found that is clearly lower by ωB97M-V.", "ωB97M-V": -92.9, "PBE0-D3(BJ)": -93.2, "r²SCAN-D4": -90.4, "LC-ωPBE-D3(BJ)": -95.6, "CCSD(T)": -93.9, "ωB97M-V in C-PCM": -97.3}, {"member": "Br₂, as an oxidant", "note": "The form of [NH2][Al](<-[OH2])([Cl])[Cl] that is used has NH₃(Al) and OH(Al) in place of the named form's NH₂(Al) and OH₂(Al), since none was found that is clearly lower by ωB97M-V.", "ωB97M-V": 54.0, "PBE0-D3(BJ)": 54.5, "r²SCAN-D4": 55.3, "LC-ωPBE-D3(BJ)": 54.9, "CCSD(T)": 56.1, "ωB97M-V in C-PCM": 62.5}], "agreement": {"margin": 4.0, "all methods": {"on_each_member's_sign": {"agree": 6, "disagree": 0, "too_close_to_tell": 1}, "on_each_pair's_order": {"agree": 18, "disagree": 0, "too_close_to_tell": 3}}, "PBE0-D3(BJ) against ωB97M-V": {"on_each_member's_sign": {"agree": 6, "disagree": 0, "too_close_to_tell": 1}, "on_each_pair's_order": {"agree": 18, "disagree": 0, "too_close_to_tell": 3}, "mean_difference": 1.53, "mean_absolute_difference_as_percent_of_the_mean_size": 6.4, "mean_absolute_difference_in_changes_between_members_as_percent_of_their_mean_size": 5.8}, "r²SCAN-D4 against ωB97M-V": {"on_each_member's_sign": {"agree": 6, "disagree": 0, "too_close_to_tell": 1}, "on_each_pair's_order": {"agree": 19, "disagree": 0, "too_close_to_tell": 2}, "mean_difference": 1.24, "mean_absolute_difference_as_percent_of_the_mean_size": 5.5, "mean_absolute_difference_in_changes_between_members_as_percent_of_their_mean_size": 3.4}, "LC-ωPBE-D3(BJ) against ωB97M-V": {"on_each_member's_sign": {"agree": 6, "disagree": 0, "too_close_to_tell": 1}, "on_each_pair's_order": {"agree": 19, "disagree": 0, "too_close_to_tell": 2}, "mean_difference": 2.6, "mean_absolute_difference_as_percent_of_the_mean_size": 10.9, "mean_absolute_difference_in_changes_between_members_as_percent_of_their_mean_size": 7.0}, "CCSD(T) against ωB97M-V": {"on_each_member's_sign": {"agree": 6, "disagree": 0, "too_close_to_tell": 1}, "on_each_pair's_order": {"agree": 19, "disagree": 0, "too_close_to_tell": 2}, "mean_difference": -0.514, "mean_absolute_difference_as_percent_of_the_mean_size": 3.9, "mean_absolute_difference_in_changes_between_members_as_percent_of_their_mean_size": 2.6}, "ωB97M-V in C-PCM against ωB97M-V": {"on_each_member's_sign": {"agree": 6, "disagree": 0, "too_close_to_tell": 1}, "on_each_pair's_order": {"agree": 19, "disagree": 0, "too_close_to_tell": 2}, "mean_difference": 4.37, "mean_absolute_difference_as_percent_of_the_mean_size": 19.6, "mean_absolute_difference_in_changes_between_members_as_percent_of_their_mean_size": 11.7}}}]}